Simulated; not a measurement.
{"formula": "MgCdZn2Te4", "space_group": "I-42m", "property": "second-order optical susceptibility", "method": {"name": "r²SCAN perturbation theory to third order, for the electrons at low frequency with the ions held, on the structure from r²SCAN+rVV10", "program": "The DFT code, with our own scripts for the figures over directions", "known_error": "In our tests on 17 crystals with gaps over 1.5 eV in r²SCAN, a main entry was typically 15% from the one measured with infrared light and at worst 3 times it, in NaNO₂, and small entries were far rougher."}, "notes": ["The response has local fields but no excitons, and keeps r²SCAN's own gap, which is about 1.9 eV on its k-mesh, though a mesh can miss the band edges.", "d is half of χ⁽²⁾, in Voigt's notation with x, y and z along a, b and c. Symmetry, and Kleinman's at low frequency, gives the entries that aren't listed, and all change sign in the inverted crystal.", "A powder's d is Kurtz and Perry's root mean square over orientations, which ignores phase matching. The largest d is a size, without its sign.", "A direction in square brackets is a lattice vector's.", "The values leave out spin–orbit coupling.", "The remaining notes are on the crystal's structure and ground state.", "The gap in r²SCAN+rVV10 is typically 20 to 30% too narrow, by our tests.", "With spin–orbit coupling a gap in r²SCAN+rVV10 is usually too narrow, so it needn't be nearer the real one than the gap without."], "structure": {"cell": {"a": 6.249, "c": 12.684}, "sites": [["Mg", "2a", 0, 0, 0], ["Cd", "2b", 0, 0, 0.5], ["Zn", "4d", 0, 0.5, 0.25], ["Te", "8i", 0.2469, 0.2469, 0.134]], "relaxed_in": "r²SCAN+rVV10", "starting_structure": "a calculated one from the Alexandria database"}, "values": {"powder_d_pm_per_V": 33.1, "largest_d_with_pump_and_harmonic_polarised_alike_pm_per_V": 45.3, "light_polarised_for_that_d": "along [221]", "d_pm_per_V": {"d14": 39.2}, "refractive_indices_for_light_polarised": {"across c": 2.63, "along c": 2.624}, "miller_ratio_pm_per_V": 0.161}, "ground_state": {"method": "r²SCAN+rVV10", "program": "dft", "energy_above_hull_meV_per_atom": 17, "magnetic_order": "none"}, "notes_on_the_results": {"notes": ["Miller's ratio is the powder's d over the cube of the mean linear susceptibility. The run bounds its own numerical error at 0.01 pm/V in an entry of d."]}, "run_times": {"this_property": ["r²SCAN DFPT Raman tensors and χ⁽²⁾ with their ground state (8 atoms, 4×4×4 k-mesh, 7×7×7 k-mesh for the density and further k-points of its own for the field's response): 8.3 min on 16 vCPUs (AMD EPYC)."]}}